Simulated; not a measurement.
{"material": "amorphous SiO₂/largely crystalline HfO₂ with an oxide layer of 75% Ra and 25% Dy", "family": "dipole layers between amorphous silica and largely crystalline hafnia", "design": {"dopant": "Ra", "codopant": "Dy", "share": 25}, "added_cations_1e14_per_cm2": {"Dy": 1.81, "Ra": 5.44}, "method": "Learned potentials made this structure. NEP89 quenched the two films, and PET-MAD relaxed them, and then, with every mass set to 25 u, melted the middle of the stack at 5000 K, held it at 3200 K for 4.5 ps, cooled it to 1400 K in 9 ps and then to 100 K, and relaxed it. r²SCAN in our DFT code at 500 eV (PAW, Γ point, dipole correction) then relaxed it for up to 12 steps, towards 0.12 eV/Å. Atoms tagged 0 stayed where the potentials put them, and those tagged 2 moved as one body. The undoped stacks' and crystalline oxides' values were calculated beforehand in our DFT code, with the same PAW files. A threshold shift is the vacuum step of a blank, which is the same stack with a layer of HfO₂, less this stack's. The learned potential is poor for open 4f shells, so it melted Y in place of Dy, and only the DFT relaxation tells the two apart. There Dy is trivalent, with its 4f electrons held in the core, so their levels are left out of the gap.", "check_against_measurements": "This method missed its check: for six elements, differences between mean shifts were 0.32 V off, where 0.25 was allowed and predicting no change gives 0.44. That supports a large change's direction, and not its size. The other quantities are unchecked. Measured with Dy alone, in other stacks: about −0.25 V from a 1 nm cap, of which an unknown share reached the interface (Van Elshocht et al., Journal of Vacuum Science and Technology B 27, 209, 2009). No measured shift was compared for Ra.", "limits": "There is no silicon channel, gate metal or fixed charge, and the layer was put at the interface by hand. The potentials have no explicit long-range electrostatics. PET-MAD's energies favour large dipoles more than r²SCAN's do, so it probably exaggerates differences between layers. The slab's free faces can set its gap. The melt's height is fixed by an assumed volume for each oxide, which the added thickness mostly repeats.", "note": "This is one small glass. Its step scatters from glass to glass by 0.6 to 1.2 V, depending on the layer, so only the mean of many is a prediction. A state's shares are as our DFT code divides it among the atoms, and another division would give other shares.", "caution": "Some of these results are doubtful; see the notes after them.", "zero_of_the_shifts": "The blank only adds HfO₂ to HfO₂, which should shift nothing, yet its vacuum step lies 0.26 ± 0.05 V from that of the stack with no layer, for an unknown cause. So the zero of these shifts is unsure by about that much, and those from the blank were mostly more negative than the measured ones.", "threshold_shift_of_all_cells_V": {"mean": -1.025, "standard_error": 0.08, "cells": 124, "mean_from_the_stack_with_no_layer": -0.768}, "r2SCAN": {"vacuum_step_hafnia_less_silica_eV": -0.729, "slab_gap_eV": 4.322, "highest_filled_state_shares": {"O": 0.94, "Si": 0.0, "Hf": 0.04, "Ra": 0.0, "Dy": 0.02}, "lowest_empty_state_shares": {"O": 0.44, "Si": 0.01, "Hf": 0.51, "Ra": 0.03, "Dy": 0.01}, "threshold_shift_V": -0.915, "largest_force_left_eV_per_angstrom": 0.102, "dopants": {"Dy": {"effective_coordination_number": 5.64, "oxygen_bond_angstrom": 2.268, "share_of_its_oxygens_on_Si": 0.27, "share_of_its_oxygens_on_Hf": 0.82}, "Ra": {"effective_coordination_number": 6.41, "oxygen_bond_angstrom": 2.848, "share_of_its_oxygens_on_Si": 0.44, "share_of_its_oxygens_on_Hf": 0.74}}, "Si_O_Si_bridges": 42, "oxygens_on_one_Si": 12, "O_O_bonds": 0}, "structure_from_the_learned_potentials": {"cell_angstrom": [10.5, 10.5, 30.0], "elements": "O O O O O O Si Si Si O O O Si O Si Si Si Si O O O O O Si O O O Si O O Si O O O Si O O O Si O O Si O O O O O Si Si O Si O O O O O Si O O Si O Si O Si Si Si O O Si O O O O Hf Hf O Hf Hf O O Hf O O O Hf O O O O O O O Hf O Hf O O O O O Hf Hf O O O Hf Hf Hf O Hf O Hf O O O Hf O Hf O O O O O Hf O O O O O Hf O O Hf O Hf O O O Hf O O Hf Hf O O O O O Ra Dy Ra Ra Ra Ra Dy Ra O O O O O", "tags": "11001100000011010001100001110101101101101100000100001011100001010101011112222112122221212122212121222122211211112112121221211112221211111111221211111111111111111", "positions_angstrom": [[9.313, 7.304, 12.517], [3.552, 5.326, 10.726], [2.245, 6.961, 6.032], [9.739, 0.756, 5.246], [1.203, 1.158, 11.176], [6.779, 10.232, 10.383], [4.377, 3.445, 6.814], [8.325, 4.834, 6.594], [2.793, 5.748, 6.961], [3.972, 4.904, 6.182], [1.731, 2.239, 8.884], [9.006, 8.667, 5.573], [3.932, 9.286, 11.189], [1.127, 6.345, 17.064], [6.05, 4.673, 8.822], [6.783, 9.255, 11.687], [5.438, 9.182, 6.65], [8.047, 7.608, 6.371], [8.058, 1.578, 7.017], [3.302, 2.713, 10.998], [3.844, 7.846, 10.466], [2.16, 9.079, 7.783], [0.265, 2.458, 6.822], [9.608, 6.411, 8.605], [4.755, 3.789, 8.374], [6.962, 3.882, 9.911], [9.432, 5.37, 16.102], [1.051, 10.061, 11.388], [3.973, 8.956, 5.975], [7.149, 7.76, 11.162], [6.451, 1.424, 6.894], [7.76, 2.671, 12.341], [3.282, 4.421, 13.082], [10.213, 9.863, 7.453], [8.308, 6.671, 11.454], [0.866, 3.716, 11.156], [1.187, 9.284, 5.375], [5.638, 6.111, 9.421], [3.933, 4.032, 11.654], [9.506, 5.06, 7.707], [9.28, 6.239, 10.18], [2.974, 3.871, 14.6], [5.422, 9.258, 8.293], [1.712, 4.614, 7.432], [3.032, 2.526, 6.7], [6.487, 8.022, 6.244], [5.645, 2.652, 6.182], [4.09, 6.476, 9.686], [9.346, 2.083, 6.156], [3.34, 6.514, 8.273], [2.411, 8.58, 6.247], [6.914, 4.845, 7.441], [5.197, 9.263, 12.218], [8.411, 7.38, 7.98], [0.636, 9.379, 9.971], [7.716, 9.839, 12.83], [1.735, 2.555, 10.49], [0.404, 7.352, 8.376], [8.251, 6.157, 5.657], [1.647, 2.975, 7.455], [6.047, 0.08, 6.09], [10.268, 6.797, 16.288], [5.942, 1.275, 8.427], [7.059, 3.853, 11.544], [10.173, 9.781, 5.832], [5.598, 10.488, 9.31], [8.738, 3.546, 5.672], [4.199, 0.007, 10.155], [0.667, 8.96, 8.397], [5.478, 3.796, 12.005], [0.063, 9.848, 12.613], [0.065, 10.254, 18.534], [6.692, 8.757, 18.682], [2.019, 4.389, 23.222], [9.016, 4.383, 23.228], [0.267, 0.248, 22.93], [0.272, 6.972, 24.323], [7.157, 8.31, 20.581], [5.55, 9.619, 21.074], [7.27, 5.498, 22.943], [0.305, 3.283, 20.514], [7.27, 0.249, 22.937], [5.521, 5.829, 24.754], [0.251, 2.969, 22.739], [3.768, 1.72, 24.323], [1.475, 1.658, 20.079], [2.017, 0.58, 24.74], [4.64, 1.563, 17.71], [5.516, 3.017, 24.708], [9.053, 2.761, 16.613], [2.027, 8.272, 24.686], [3.786, 8.222, 22.735], [0.263, 1.721, 24.322], [0.122, 7.583, 14.897], [3.777, 6.975, 24.323], [5.649, 9.177, 16.264], [9.023, 8.27, 24.7], [0.82, 1.504, 16.678], [2.023, 5.833, 24.746], [2.01, 3.019, 24.689], [5.522, 9.634, 23.219], [0.074, 0.138, 20.438], [9.019, 0.574, 24.748], [3.771, 0.249, 22.928], [5.527, 8.271, 24.698], [7.29, 5.197, 20.467], [5.679, 10.319, 17.8], [5.522, 4.384, 23.231], [7.5, 0.64, 17.721], [4.395, 3.492, 17.04], [2.092, 4.518, 21.006], [7.764, 4.339, 16.957], [5.513, 0.574, 24.746], [9.426, 1.749, 20.415], [9.324, 7.739, 17.257], [7.266, 1.721, 24.33], [5.727, 6.748, 20.64], [9.018, 9.634, 23.221], [3.772, 2.533, 15.024], [9.025, 5.827, 24.752], [3.776, 2.97, 22.742], [2.539, 3.183, 17.694], [3.774, 5.496, 22.938], [9.466, 0.791, 17.02], [0.04, 4.281, 18.893], [5.555, 4.217, 21.108], [9.243, 10.474, 15.246], [9.009, 3.018, 24.706], [7.264, 2.967, 22.745], [2.02, 9.638, 23.215], [8.881, 9.519, 21.023], [0.268, 5.495, 22.937], [3.713, 8.822, 20.553], [1.924, 9.553, 21.021], [9.227, 8.861, 13.963], [8.299, 6.822, 19.987], [6.272, 3.413, 16.111], [3.845, 9.726, 18.763], [3.952, 5.3, 20.417], [3.132, 7.08, 19.84], [0.266, 8.22, 22.737], [7.274, 6.974, 24.33], [7.358, 7.893, 16.764], [7.276, 8.219, 22.74], [3.604, 4.929, 15.682], [9.023, 4.401, 21.159], [7.353, 4.052, 18.874], [6.692, 6.114, 16.956], [0.347, 6.817, 19.812], [0.627, 3.825, 16.832], [3.663, 7.124, 17.006], [1.132, 6.153, 12.382], [6.151, 1.427, 14.198], [10.167, 2.178, 13.31], [2.34, 1.102, 18.142], [6.788, 1.744, 20.44], [1.357, 3.878, 14.643], [7.759, 7.957, 14.883], [4.417, 4.86, 18.57], [2.499, 9.462, 11.898], [7.688, 5.285, 12.005]]}, "structure_after_r2SCAN": {"cell_angstrom": [10.5, 10.5, 30.0], "elements": "O O O O O O Si Si Si O O O Si O Si Si Si Si O O O O O Si O O O Si O O Si O O O Si O O O Si O O Si O O O O O Si Si O Si O O O O O Si O O Si O Si O Si Si Si O O Si O O O O Hf Hf O Hf Hf O O Hf O O O Hf O O O O O O O Hf O Hf O O O O O Hf Hf O O O Hf Hf Hf O Hf O Hf O O O Hf O Hf O O O O O Hf O O O O O Hf O O Hf O Hf O O O Hf O O Hf Hf O O O O O Ra Dy Ra Ra Ra Ra Dy Ra O O O O O", "tags": "11001100000011010001100001110101101101101100000100001011100001010101011112222112122221212122212121222122211211112112121221211112221211111111221211111111111111111", "positions_angstrom": [[9.251, 7.353, 12.458], [3.453, 5.366, 10.704], [2.245, 6.961, 6.032], [9.739, 0.756, 5.246], [1.176, 1.146, 11.188], [6.751, 10.261, 10.368], [4.377, 3.445, 6.814], [8.325, 4.834, 6.594], [2.793, 5.748, 6.961], [3.972, 4.904, 6.182], [1.731, 2.239, 8.884], [9.006, 8.667, 5.573], [3.903, 9.303, 11.17], [0.927, 6.337, 17.055], [6.05, 4.673, 8.822], [6.742, 9.28, 11.666], [5.438, 9.182, 6.65], [8.047, 7.608, 6.371], [8.058, 1.578, 7.017], [3.229, 2.746, 10.997], [3.868, 7.882, 10.42], [2.16, 9.079, 7.783], [0.265, 2.458, 6.822], [9.608, 6.411, 8.605], [4.755, 3.789, 8.374], [6.967, 3.88, 9.897], [9.244, 5.416, 16.019], [1.021, 10.054, 11.393], [3.973, 8.956, 5.975], [7.095, 7.797, 11.104], [6.451, 1.424, 6.894], [7.675, 2.715, 12.36], [3.208, 4.474, 13.054], [10.213, 9.863, 7.453], [8.247, 6.703, 11.415], [0.761, 3.698, 11.095], [1.187, 9.284, 5.375], [5.616, 6.096, 9.431], [3.855, 4.078, 11.635], [9.506, 5.06, 7.707], [9.234, 6.238, 10.16], [2.833, 3.878, 14.541], [5.422, 9.258, 8.293], [1.712, 4.614, 7.432], [3.032, 2.526, 6.7], [6.487, 8.022, 6.244], [5.645, 2.652, 6.182], [4.072, 6.483, 9.696], [9.346, 2.083, 6.156], [3.34, 6.514, 8.273], [2.411, 8.58, 6.247], [6.914, 4.845, 7.441], [5.16, 9.297, 12.208], [8.411, 7.38, 7.98], [0.611, 9.395, 9.956], [7.672, 9.875, 12.797], [1.669, 2.548, 10.496], [0.404, 7.352, 8.376], [8.251, 6.157, 5.657], [1.647, 2.975, 7.455], [6.047, 0.08, 6.09], [10.1, 6.819, 16.258], [5.942, 1.275, 8.427], [6.997, 3.886, 11.543], [10.173, 9.781, 5.832], [5.57, 10.499, 9.307], [8.738, 3.546, 5.672], [4.164, 0.028, 10.133], [0.667, 8.96, 8.397], [5.404, 3.867, 11.934], [0.026, 9.843, 12.609], [-0.081, 10.312, 18.424], [6.493, 8.746, 18.562], [1.849, 4.405, 23.119], [8.846, 4.399, 23.125], [0.097, 0.263, 22.827], [0.102, 6.988, 24.22], [6.991, 8.334, 20.462], [5.372, 9.65, 20.962], [7.1, 5.514, 22.84], [0.154, 3.294, 20.409], [7.1, 0.265, 22.834], [5.351, 5.844, 24.651], [0.081, 2.985, 22.636], [3.598, 1.735, 24.22], [1.323, 1.671, 19.968], [1.847, 0.595, 24.637], [4.45, 1.569, 17.653], [5.346, 3.033, 24.604], [8.865, 2.797, 16.501], [1.857, 8.288, 24.583], [3.616, 8.237, 22.632], [0.093, 1.736, 24.219], [0.014, 7.606, 14.885], [3.607, 6.99, 24.219], [5.549, 9.311, 16.118], [8.853, 8.286, 24.597], [0.626, 1.542, 16.517], [1.853, 5.848, 24.643], [1.84, 3.035, 24.586], [5.352, 9.65, 23.115], [-0.078, 0.151, 20.334], [8.849, 0.59, 24.645], [3.602, 0.265, 22.825], [5.357, 8.286, 24.595], [7.131, 5.224, 20.378], [5.51, 10.34, 17.719], [5.352, 4.399, 23.128], [7.337, 0.666, 17.695], [4.208, 3.497, 16.974], [1.914, 4.547, 20.916], [7.57, 4.385, 16.853], [5.344, 0.59, 24.643], [9.292, 1.753, 20.371], [9.137, 7.782, 17.185], [7.096, 1.736, 24.227], [5.56, 6.779, 20.578], [8.848, 9.649, 23.118], [3.59, 2.517, 14.945], [8.855, 5.843, 24.649], [3.606, 2.986, 22.638], [2.343, 3.177, 17.6], [3.604, 5.512, 22.835], [9.279, 0.841, 16.933], [-0.161, 4.238, 18.783], [5.388, 4.244, 21.016], [9.039, 10.493, 15.187], [8.84, 3.033, 24.603], [7.094, 2.983, 22.642], [1.85, 9.654, 23.112], [8.719, 9.532, 20.913], [0.098, 5.511, 22.834], [3.543, 8.841, 20.428], [1.759, 9.569, 20.919], [9.14, 8.85, 13.926], [8.118, 6.846, 19.878], [6.082, 3.427, 16.054], [3.646, 9.679, 18.611], [3.784, 5.321, 20.331], [2.966, 7.092, 19.757], [0.096, 8.236, 22.634], [7.104, 6.99, 24.226], [7.193, 7.924, 16.638], [7.106, 8.234, 22.637], [3.423, 4.929, 15.64], [8.861, 4.429, 21.061], [7.182, 4.116, 18.766], [6.486, 6.167, 16.834], [0.186, 6.843, 19.768], [0.442, 3.865, 16.726], [3.503, 7.152, 16.954], [0.975, 5.991, 12.482], [6.028, 1.387, 14.204], [10.042, 2.053, 13.34], [2.136, 1.104, 18.012], [6.707, 1.754, 20.332], [1.212, 3.93, 14.525], [7.642, 7.923, 14.766], [4.225, 4.867, 18.496], [2.472, 9.451, 11.882], [7.602, 5.337, 11.972]]}, "notes_on_the_results": {"known_limit": "Where our DFT code holds a lanthanide's 4f shell in the core, it uses pslibrary's PAW files with an added f projector. That projector was set by agreement with VASP, so a repeat in VASP isn't wholly independent. "}, "run_times": ["melt and quench of 2 cells with the learned potential PET-MAD, 64 runs (161 atoms): 2,037 to 5,938 s each on 4 vCPUs (AMD EPYC, Intel Xeon).", "r²SCAN relaxation in our DFT code, 127 runs (161 atoms): 320 to 2,757 s each on 16 vCPUs (AMD EPYC, Intel Xeon).", "HSE06 single point in our DFT code, 4 runs (161 atoms): 553 to 1,303 s each on 16 vCPUs (AMD EPYC, Intel Xeon)."]}